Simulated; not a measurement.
{"formula": "Pd3Pt4In", "space_group": "I4/mmm", "property": "relaxed structure and formation energy", "method": {"name": "r²SCAN", "program": "our DFT code", "known_error": "On alloys and other crystals with few anions or none in our tests, it missed measured formation enthalpies by 0.05 eV per atom and volumes by 1.5% on average. Its competing phases and elements may have used any of our builds. Put on one zero, their energies agreed within 0.13 meV per atom in nine of ten, but about one magnetic run in fifty ended in another state."}, "notes": ["A learned potential took the relaxation's first steps, and DFT finished it. No distortion of lower symmetry was looked for, except any that an order of spins or orbitals brings, so the crystal may be unstable against one.", "The values with spin–orbit coupling rest on a further run, with no atom moved and the spins started along c. All the others leave it out. In our tests on six compounds, our DFT code and VASP differed by 0.01 eV per atom on average in the coupling's effect on the formation energy.", "The hull is built from a list of measured and predicted phases of these elements, in the same method. Most of those were relaxed by a learned potential and then loosely by DFT, which in a few left the potential's cell as it was.", "In our tests the cohesive energies of 22 transition metals missed by 0.4 eV per atom on average, and a compound carries its elements' errors in proportion.", "The states at the Fermi level are averaged over about 0.1 eV.", "A label such as Pd1 counts that element's sites, in the structure's order.", "The formation energy is relative to fcc Pd (ferromagnetic in r²SCAN, unlike the real metal; the moments lower that metal by about 10 meV per Pd atom), fcc Pt and tetragonal In.", "Our list of phases has no other structure of this formula, so none was compared."], "caution": "Some of these results are doubtful; see the notes after them.", "values": {"formation_energy_eV_per_atom": -0.249, "energy_above_hull_meV_per_atom": 18, "cohesive_energy_eV_per_atom": 4.93, "band_gap_eV": 0.0, "states_at_fermi_level_per_eV_per_atom": 1.16, "unenhanced_sommerfeld_coefficient_mJ_per_K2_per_mol_of_atoms": 2.73, "density_g_per_cm3": 16.18, "volume_Å3_per_atom": 15.58, "magnetic_order": "ferromagnetic", "kind_of_order_is_decided_in_this_method": false, "net_moment_μB_per_formula_unit": 0.76, "formation_energy_with_spin_orbit_eV_per_atom": -0.236, "band_gap_with_spin_orbit_eV": 0.0, "dimensions_of_bonding": 3, "is_polar": false, "nearest_neighbours_Å": {"Pd–Pt": 2.78, "Pd–In": 2.79}, "neighbours": {"Pd1": "4 In at 2.79 Å and 8 Pt at 2.83 Å [cuboctahedron]", "Pd2": "8 Pt (4 at 2.78 and 4 at 2.81 Å) and 4 Pd at 2.79 Å [cuboctahedron]", "Pt": "6 Pd (2 at 2.78, 2 at 2.81 and 2 at 2.83 Å), 4 Pt at 2.79 Å and 2 In at 2.83 Å [cuboctahedron]", "In": "4 Pd at 2.79 Å and 8 Pt at 2.83 Å [cuboctahedron]"}, "shortest_distances_of_other_pairs_Å": {"In–In": 3.94}, "lowest_mixture_of_other_formulas": [{"formula": "Pd2Pt3In", "space_group": "Fddd", "share_of_atoms": 0.75, "formation_energy_eV_per_atom": -0.342, "structure_is_by_analogy": true}, {"formula": "PdPt", "space_group": "R-3m", "share_of_atoms": 0.25, "formation_energy_eV_per_atom": -0.04, "structure_is_from": "the Materials Project"}], "energy_above_that_mixture_meV_per_atom": 18}, "structure": {"cell": {"a": 3.94, "c": 16.05}, "sites": [["Pd", "2a", 0, 0, 0], ["Pd", "4e", 0, 0, 0.2485], ["Pt", "8g", 0, 0.5, 0.1268], ["In", "2b", 0, 0, 0.5]], "relaxed_in": "r²SCAN", "before_relaxation": {"source": "a calculated one from the Alexandria database", "space_group": "I4/mmm", "cell": {"a": 3.978, "c": 16.161}, "sites": [["Pd", "2a", 0, 0, 0], ["Pd", "4e", 0, 0, 0.2483], ["Pt", "8g", 0, 0.5, 0.1268], ["In", "2b", 0, 0, 0.5]]}}, "notes_on_the_results": {"notes": ["The relaxed crystal is itself among the listed phases, one from Alexandria.", "The magnetic order is undecided, since the lowest states are too close to rank with confidence. DFT often gives a metal weak moments that the real one lacks, so this one's may not be real.", "Its states at the Fermi level have no value with spin–orbit coupling, since the ground state and the further runs with it and without it don't all have the same net moment, which may or may not be the coupling's doing.", "The moments vanish in a run with spin–orbit coupling, so the magnetic order that is given may exist only without it."]}, "run_times": {"relaxation_and_ground_state": ["The learned potential PET-MAD, first guess at the structure, which DFT may not use (8 atoms): 12 s on 4 vCPUs (Intel Xeon).", "Our DFT code, r²SCAN single point, 11 runs (8 atoms): from 8 s (243 k-points, light settings) to 31 s (675 k-points, spin-polarised) on 4 vCPUs (AMD EPYC), summing to 3.1 min.", "Our DFT code, r²SCAN relaxation, 3 runs (8 atoms): from 9 s (675 k-points, 4 steps) to 18 s (400 k-points, spin-polarised, 5 steps) on 16 vCPUs (AMD EPYC), summing to 41 s.", "Our DFT code, r²SCAN single point with band energies (8 atoms, 675 k-points, bands at 157 k-points, spin-polarised): 20 s on 16 vCPUs (AMD EPYC).", "Our DFT code, r²SCAN single point with density of states (8 atoms, 144 k-points, 1,152-point k-mesh for the density of states, spin-polarised): 14 s on 16 vCPUs (AMD EPYC).", "Our DFT code, r²SCAN+SOC single point with density of states, 2 runs (8 atoms, 144 k-points, 1,152-point k-mesh for the density of states): 23 to 26 s each on 16 vCPUs (AMD EPYC).", "Our DFT code, r²SCAN+SOC single point with density of states (8 atoms, 144 k-points, 1,152-point k-mesh for the density of states): 3.3 min on 16 vCPUs (AMD EPYC).", "Together these used 99 vCPU-minutes."]}}